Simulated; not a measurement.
{"material": "A free film of monoclinic (P2₁/c) ZrO2 with (111) faces, 5 layers of cations thick, at its crystal's own lattice, with 1 × (O added as a peroxide) on each face of the cell", "series": ["A free film of monoclinic (P2₁/c) ZrO2 with (111) faces, 5 layers of cations thick, at its crystal's own lattice, with both faces ended alike. What changes is the ending.", "A free film of a compound in the phase monoclinic (P2₁/c) with (111) faces, 5 layers of cations thick, at its crystal's own lattice, with 1 × (O added as a peroxide) on each face of the cell. What changes is the compound.", "A free film of ZrO2 with faces that come from the fluorite cube's {111}, 5 layers of cations thick, at its crystal's own lattice, with 1 × (O added as a peroxide) on each face of the cell. What changes is the phase and its face.", "A free film of monoclinic (P2₁/c) ZrO2 with (111) faces, 5 layers of cations thick, at its crystal's own lattice, with n × (O added as a peroxide) on each face of the cell. What changes is the number n."], "method": "Plane-wave PAW DFT in VASP 6.6.1, with static nuclei and a 600 eV cutoff, on a neutral periodic film of Zr20O42 with 14 Å of vacuum and a dipole correction. It was cut from the crystal's r²SCAN+rVV10 structure (indexed on a cell of 5.130, 5.234 and 5.291 Å at 90.0°, 99.1° and 90.0°), with a face of 7.328 × 7.442 Å at 115.0°. Energies are on a 1×2 k-mesh that is shifted off Γ. Levels are on a 2×2 one with Γ, which can miss a band's edge, and so are HSE06's energies, as differences from r²SCAN+rVV10's. One-shot HSE06 is HSE06's energy and levels on r²SCAN+rVV10's orbitals, without self-consistency. There is no vibrational energy, substrate or electrode. The learned potential PET-MAD, with an electrostatic term of ours, relaxed 369 arrangements of a face on 1 cut of the crystal, with the inside held, and then 48 whole films. With its steps, r²SCAN+rVV10 relaxed 3 structures, and this is the lowest that keeps the phase. The others ended +0.13 and +0.22 eV from it. No larger cell was searched, and no other phase unless the film fell into it. Every atom was free, with no symmetry. The other functionals' values are single points on that structure and on its crystal's. By our own marks, a film keeps its phase if at most a twentieth of its middle layers' bonds break, as few are new, and as vectors they lie within 0.42 Å of the crystal's on average. A bond that moves by over 1.2 Å counts as broken.", "known_errors": ["We have no measured energy for this sort of ending.", "The crystals' ionisation energies in HSE06, one-shot or self-consistent, against 9 from photoemission on oxides and GaN: 7% off on average (our mark is 10%), and 3 are too large in size; the changes between them are 71% off (mark 50%), and 24 of 27 go the right way. This missed our marks.", "A search with twice the effort, from another seed, found a lower form, by over 0.02 J/m², in 3 of 34 films with an ending or moved ions that keep their phase. The largest gain was 0.09 J/m², or 8% of their mean surface energy.", "The records give the forms so found, but a film with no such start may have missed as much.", "In PBEsol, Quantum ESPRESSO's energies for each area differ from VASP's by 1.1% on average, in 82 of our bare films.", "On average over the 319 of our bare ZrO2 films that had both, one-shot HSE06 differs from self-consistent HSE06 by 0.2% in the energy for each area, +0.05 eV (+0.6%) in the ionisation energy and +0.12 eV (+2.4%) in the gap."], "thickness_at_the_crystal's_density_nm": 1.42, "r²SCAN+rVV10_phase": "Of the 56 bonds that its middle has as cut, it has broken 0, and it has made 0 new. As vectors they lie 0.09 Å from the crystal's. The coordination there is 6.7. So it keeps its phase.", "energies": {"about": "The film's energy over that of its crystal and the gases, for the area of its two faces, so it's their mean. The cell takes up 1 O2, as free molecules at 0 K.", "surface_energy_J_per_m2": {"r²SCAN+rVV10": 1.626, "r²SCAN": 1.438, "PBEsol": 1.332, "LDA": 1.462, "one-shot HSE06": 1.386, "spread_as_percent_of_the_main_value": 18}, "the_compound's_usual_phase": "monoclinic (P2₁/c)", "the_film's_energy_over_that_phase's_crystal_and_the_gases_meV_per_cation": {"r²SCAN+rVV10": 501.4, "r²SCAN": 443.5, "PBEsol": 410.8, "LDA": 450.8, "one-shot HSE06": 427.6}, "coverage": "2.02 × (O added as a peroxide) per nm²", "energy_of_the_change_from_the_bare_film_eV": {"for": "each (O added as a peroxide)", "r²SCAN+rVV10": 0.19, "r²SCAN": 0.301, "PBEsol": 0.152, "LDA": -0.177, "one-shot HSE06": 0.445, "methods_agree_on_the_sign": "no"}}, "r²SCAN+rVV10_stress": {"about": "The film's stress beyond its crystal's, as the mean of its two faces. It's positive where a face would shrink, and x is along the cell's first axis.", "surface_stress_N_per_m": {"xx": 2.12, "yy": 3.61, "xy": -0.41}}, "levels_eV": {"the_top's_vacuum_over_the_bottom's": {"r²SCAN+rVV10": 0.0, "r²SCAN": 0.0, "PBEsol": 0.0, "LDA": 0.0}, "about_the_edges": "Against the vacuum beside each face. The film's own edges are its last filled and first empty levels, wherever in the film they lie. The crystal's edges are those of the bulk, placed by the mean potential at the middle layers' cations, so they leave out surface states and confinement.", "the_film's_own_edges": {"r²SCAN+rVV10": {"top": {"ionisation_energy": 6.57, "electron_affinity": 3.15}, "bottom": {"ionisation_energy": 6.57, "electron_affinity": 3.15}, "gap": 3.41}, "one-shot HSE06": {"top": {"ionisation_energy": 7.46, "electron_affinity": 2.69}, "bottom": {"ionisation_energy": 7.46, "electron_affinity": 2.69}, "gap": 4.77}}, "the_crystal's_edges": {"r²SCAN+rVV10": {"top": {"ionisation_energy": 7.45, "electron_affinity": 3.3}, "bottom": {"ionisation_energy": 7.45, "electron_affinity": 3.3}, "gap": 4.15}, "one-shot HSE06": {"top": {"ionisation_energy": 8.18, "electron_affinity": 2.87}, "bottom": {"ionisation_energy": 8.18, "electron_affinity": 2.87}, "gap": 5.31}}, "change_in_the_crystal's_ionisation_energy_from_the_bare_film_as_the_faces'_mean": {"r²SCAN+rVV10": 0.25, "one-shot HSE06": 0.25, "methods_agree_on_the_sign": "yes"}, "a_triplet's_energy_over_this_state_in_r²SCAN+rVV10": "about 3.3. "}, "r²SCAN+rVV10_structure": {"about": "Coordinations are Hoppe's effective ones, with their weighted bond lengths. An anion's charge is Bader's, with its hydrogens'. A face's anions are those down to 1.2 Å under its outer layer of cations.", "space_group_within_0.05_A": "P-1", "its_cut_leaves_two_like_faces": true, "the_crystal": {"coordination": 6.7, "bond_A": 2.143, "bader_charge_e": 2.67, "anions": ["4 O on 3 cations at 2.10 Å, -1.31 e", "4 O on 4 cations at 2.21 Å, -1.36 e"]}, "layers_of_cations_from_the_top": {"coordination": [6.0, 6.7, 6.7, 6.7, 6.0], "bond_A": [2.133, 2.138, 2.139, 2.138, 2.133], "bader_charge_e": [2.64, 2.68, 2.67, 2.68, 2.64]}, "spacings_between_them_A": [2.832, 2.85, 2.85, 2.832], "their_changes_from_the_crystal's_percent": [-0.2, 0.4, 0.4, -0.2], "each_face's_anions_and_any_foreign_ones_inside": {"top": ["1 O on 2 cations at 2.00 Å, -1.23 e", "4 O on 3 cations at 2.14 Å, -1.32 e", "2 O on 4 cations at 2.21 Å, -1.35 e", "2 O of a peroxide on 2 cations at 2.27 Å, -0.70 e"], "bottom": ["1 O on 2 cations at 2.00 Å, -1.23 e", "4 O on 3 cations at 2.14 Å, -1.32 e", "2 O on 4 cations at 2.21 Å, -1.35 e", "2 O of a peroxide on 2 cations at 2.27 Å, -0.70 e"]}, "cell_A": [[7.328, 0.0, 0.0], [-3.15, 6.743, 0.0], [0.0, 0.0, 27.6]], "fractional_positions": {"O": "0.3355 0.2472 0.7463; 0.5159 0.9758 0.7390; 0.5501 0.7932 0.7371; 0.9803 0.3445 0.7362; 0.9540 0.8405 0.7258; 0.1825 0.6754 0.6878; 0.5864 0.5202 0.6829; 0.1198 0.1678 0.6701; 0.7481 0.2500 0.6652; 0.7148 0.9054 0.6439; 0.3464 0.0058 0.6370; 0.8984 0.6285 0.6279; 0.3083 0.5003 0.6235; 0.5346 0.3279 0.5835; 0.9416 0.1877 0.5778; 0.4886 0.8248 0.5698; 0.1301 0.9217 0.5616; 0.0702 0.5653 0.5421; 0.7127 0.6634 0.5345; 0.2589 0.3060 0.5244; 0.6649 0.1604 0.5184; 0.8993 0.9900 0.4816; 0.3053 0.8443 0.4756; 0.8514 0.4870 0.4655; 0.4939 0.5852 0.4579; 0.4341 0.2287 0.4384; 0.0757 0.3258 0.4302; 0.6225 0.9627 0.4222; 0.0296 0.8225 0.4165; 0.2561 0.6503 0.3765; 0.6659 0.5219 0.3721; 0.2178 0.1446 0.3631; 0.8492 0.2450 0.3562; 0.8158 0.9003 0.3348; 0.4443 0.9825 0.3299; 0.9778 0.6302 0.3171; 0.3816 0.4749 0.3122; 0.6100 0.3097 0.2742; 0.5839 0.8057 0.2638; 0.0138 0.3569 0.2629; 0.0479 0.1743 0.2610; 0.2286 0.9030 0.2537", "Zr": "0.2506 0.9963 0.7097; 0.8085 0.0393 0.7090; 0.2923 0.4500 0.7053; 0.8670 0.5255 0.6994; 0.6256 0.6381 0.6101; 0.1917 0.7136 0.6063; 0.6544 0.1167 0.6000; 0.2137 0.1856 0.5966; 0.9852 0.3055 0.5051; 0.5476 0.3746 0.5026; 0.0166 0.7757 0.4974; 0.5790 0.8450 0.4949; 0.3505 0.9648 0.4034; 0.9098 0.0338 0.4000; 0.3727 0.4370 0.3937; 0.9389 0.5125 0.3899; 0.6971 0.6248 0.3006; 0.2719 0.7002 0.2947; 0.7553 0.1109 0.2910; 0.3133 0.1538 0.2902"}}, "run_times": ["a crystal's r²SCAN+rVV10 relaxation in VASP, with steps from PET-MAD (12 atoms): 274 s on 16 vCPUs (AMD EPYC).", "a search of the faces with the learned potential PET-MAD, 5 runs (60 to 62 atoms): 158 to 366 s each on 16 vCPUs (AMD EPYC, Intel Xeon).", "a film's r²SCAN+rVV10 relaxation in VASP, with steps from PET-MAD, 4 runs (60 to 62 atoms): 709 to 1,029 s each on 16 vCPUs (AMD EPYC).", "relaxations with the learned potential PET-MAD, 2 runs (60 to 62 atoms): 36 to 42 s each on 8 vCPUs (AMD EPYC).", "a film's single points in VASP, in r²SCAN+rVV10, r²SCAN, PBEsol and the LDA, with Bader's charges by critic2, 2 runs (60 to 62 atoms): 962 to 1,170 s each on 16 vCPUs (Intel Xeon).", "a film's r²SCAN+rVV10 single point in VASP, as a triplet (62 atoms): 2,227 s on 16 vCPUs (Intel Xeon).", "a film's one-shot HSE06 single point in VASP, after one in r²SCAN+rVV10, 2 runs (60 to 62 atoms): 1,140 to 1,220 s each on 16 vCPUs (AMD EPYC).", "a crystal's single points in VASP, in r²SCAN+rVV10, r²SCAN, PBEsol and the LDA, with Bader's charges by critic2 (12 atoms): 274 s on 8 vCPUs (AMD EPYC).", "a crystal's one-shot HSE06 single point in VASP, after one in r²SCAN+rVV10, 2 runs (12 atoms): 165 to 197 s each on 8 vCPUs (AMD EPYC, Intel Xeon).", "a crystal's single points in VASP, in r²SCAN+rVV10, r²SCAN, PBEsol and the LDA, with Bader's charges by critic2 (12 atoms): 179 s on 16 vCPUs (AMD EPYC).", "a molecule's r²SCAN+rVV10 relaxation in VASP, with steps from PET-MAD, and its single points in the other functionals (2 atoms): 832 s on 16 vCPUs (AMD EPYC)."]}